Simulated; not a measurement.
{"formula": "BeFeF5", "space_group": "Pnma", "property": "magnetic ground state among collinear orders", "method": {"name": "r²SCAN+U (U = 2.5 eV on Fe)", "program": "dft", "known_error": "On oxides and halides with a U in our tests, it told rightly whether a magnet has a net moment or is an antiferromagnet in 158 of 184, missed measured ordered moments by 0.3 μB on average, and gave an order to 10 of 11 that really have none. Its competing phases and elements may have used any of our builds. Put on one zero, their energies agreed within 0.13 meV per atom in nine of ten, but about one magnetic run in fifty ended in another state."}, "notes": ["The moments are spins alone, and a site's is that within a sphere whose radius is about 0.4 of its atom's shortest bond.", "A label such as F2 counts that element's sites, in the structure's order.", "In our tests on five chlorides and bromides, the gap in r²SCAN with a U was up to 1.5 eV too narrow. We have tested no fluoride, whose gap may be several eV too narrow."], "caution": "Some of these results are doubtful; see the notes after them.", "values": {"magnetic_order": "antiferromagnetic", "kind_of_order_is_decided_in_this_method": true, "net_moment_μB_per_formula_unit": 0.0, "site_moments_μB": {"Fe": [4.11, -4.11], "F2": [0.07, -0.07], "F3": [0.07, -0.07], "F4": [0.07, -0.07]}, "list_of_orders": [{"order": "the ground state's order (spins opposed in all of the Fe–Fe pairs at 3.85 Å, all at 5.25 Å, none at 5.71 Å and none at 6.66 Å)", "energy_meV_per_magnetic_atom": -62}, {"order": "spins opposed in all of the Fe–Fe pairs at 3.85 Å, none at 5.25 Å, half at 5.71 Å and all at 6.66 Å", "energy_meV_per_magnetic_atom": -62}, {"order": "spins opposed in all of the Fe–Fe pairs at 3.85 Å, all at 5.25 Å, all at 5.71 Å and none at 6.66 Å", "energy_meV_per_magnetic_atom": -62}, {"order": "spins opposed in half of the Fe–Fe pairs at 3.85 Å, half at 5.25 Å, all at 5.71 Å and none at 6.66 Å", "energy_meV_per_magnetic_atom": -32}, {"order": "parallel spins", "energy_meV_per_magnetic_atom": 0}]}, "structure": {"cell": {"a": 11.24, "b": 5.317, "c": 6.645}, "sites": [["Be", "4c", 0.1559, 0.25, 0.4751], ["Fe", "4c", 0.4358, 0.25, 0.6779], ["F", "4a", 0, 0, 0], ["F", "4c", 0.084, 0.25, 0.6737], ["F", "4c", 0.2903, 0.25, 0.5241], ["F", "8d", 0.1258, 0.0102, 0.3526]], "relaxed_in": "r²SCAN+U (U = 2.5 eV on Fe)", "starting_structure": "a calculated one from the Alexandria database"}, "ground_state": {"method": "r²SCAN+U", "program": "dft", "energy_above_hull_meV_per_atom": 27}, "notes_on_the_results": {"notes": ["By their coarse meshes of k-points, the list's energies can be several meV off.", "Spins are opposed in all of the Fe–Fe pairs at 3.84 Å and in all at 5.24 Å. The spins form alternating (010) layers, 2.7 Å apart. The pairs that F bridges at over 140° are Fe–F–Fe at 3.84 Å (180°), all opposed.", "This is the lowest state found from 14 collinear starts. The list's distances and energies, per Fe, are from rougher runs with fewer k-points, on the structure relaxed from parallel spins. With the two compared states relaxed and with the full k-points, this state lies 63 meV per Fe below parallel spins. The list leaves out further states, from −32 up."]}}